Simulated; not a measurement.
{"formula": "LiCaMgSiN3", "space_group": "C2/m", "property": "spin–orbit splittings at the band edges", "method": {"name": "r²SCAN with spin–orbit coupling", "program": "dft", "known_error": "In our tests on 11 semiconductors with no atom heavier than tellurium, r²SCAN's split-off energies were typically 5% under the measured ones (in Carrier and Wei, arXiv:cond-mat/0403409), while its gaps are usually too narrow, and its spin splittings have had only one test against measurement (Sakano et al., arXiv:1205.3005)."}, "notes": ["The bands, and so the gap, were made self-consistent with spin–orbit coupling, with no atom moved.", "The crystal has an inversion, which with time reversal keeps every level twofold, so no band's spins are split.", "Coordinates of k are in the reciprocal axes of the conventional cell.", "The remaining notes are on the crystal's structure and ground state.", "The gap in r²SCAN is typically 20 to 30% too narrow, by our tests."], "structure": {"cell": {"a": 5.55, "b": 9.82, "c": 5.984, "beta": 97.03}, "sites": [["Li", "4i", 0.1804, 0, 0.41], ["Ca", "4g", 0, 0.1804, 0], ["Mg", "4h", 0, 0.2648, 0.5], ["Si", "4i", 0.37, 0, 0.8216], ["N", "4i", 0.3081, 0, 0.1102], ["N", "8j", 0.2464, 0.3549, 0.3103]], "relaxed_in": "r²SCAN", "starting_structure": "a calculated one from the Materials Project"}, "values": {"r²SCAN_gap_without_the_coupling_eV": 3.46, "r²SCAN_gap_with_the_coupling_eV": 3.47, "valence_top_at": "near k = (0.02, 1, 0.48)", "conduction_bottom_at": "near k = (0.03, 1, −0.04)", "valence_spin_splitting_meV": 0, "valence_spin_splitting_coefficient_α_eV_Å": 0, "conduction_spin_splitting_meV": 0, "conduction_spin_splitting_coefficient_α_eV_Å": 0}, "measured": ["Measured on LiCaMgSiN3 (C2/m): band gap 4.6 eV (powder, doped, UV/vis reflectance edge)."], "ground_state": {"method": "r²SCAN", "program": "dft", "energy_above_hull_meV_per_atom": 3, "magnetic_order": "none"}, "notes_on_the_results": {"notes": ["Without the coupling, neither edge is a threefold level that lies clear of the other bands, so no split-off energy is given."]}, "run_times": {"this_property": ["r²SCAN+SOC single point with band energies (14 atoms, 60 k-points, with a search for the band edges over many further k-points): 9 s on 16 vCPUs (AMD EPYC)."]}}